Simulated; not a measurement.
{"formula": "SrPuRuO6", "space_group": "P-31c", "property": "relaxed structure and formation energy", "method": {"name": "r²SCAN+U (U = 1 eV on Pu)", "program": "dft", "known_error": "On 18 oxides and halides of Np and Pu in our tests, each left out of the fit of its elements' energies, it missed measured formation enthalpies by 0.04 eV per atom on average, but, partly against estimated enthalpies, it put some halides 0.05 to 0.27 too low."}, "notes": ["A learned potential took the relaxation's first steps, and DFT finished it. No distortion of lower symmetry was looked for, except any that an order of spins or orbitals brings, so the crystal may be unstable against one.", "The hull is built from a list of measured and predicted phases of these elements, in the same method. Most of those were relaxed by a learned potential and then loosely by DFT, which in a few left the potential's cell as it was.", "The energies of the metals with a U, and of O₂, F₂ and Cl₂, each have a shift that is fitted to measured formation enthalpies.", "The density takes Pu's mass number as 244.", "The formation energy is relative to fcc Sr (ferromagnetic in r²SCAN, unlike the real metal; the moments lower that metal by about 8 meV per Sr atom), Pu's fitted energy, hcp Ru and O₂'s fitted energy.", "Our list of phases has no other structure of this formula, so none was compared.", "The moments on plutonium are the spins alone, without the orbital moment, which opposes the spin and is usually as large or larger. The real moments on plutonium, and their order, may be quite different, or they may vanish.", "Plutonium has no stable isotope, so this crystal is radioactive.", "Its gap is called direct or indirect in the zone of the magnetic cell, which is twice as large as the crystal's primitive cell and folds its bands.", "The calculation leaves out spin–orbit coupling, which is strong on Ru, and can change or remove the moments, and with them the order and any gap.", "r²SCAN+U can choose the wrong magnetic order, or give one to a crystal that really has none."], "caution": "Some of these results are doubtful; see the notes after them.", "structure": {"cell": {"a": 5.447, "c": 10.554}, "sites": [["Sr", "2b", 0, 0, 0], ["Pu", "2c", "1/3", "2/3", 0.25], ["Ru", "2d", "2/3", "1/3", 0.25], ["O", "12i", 0.0248, 0.3801, 0.6468]], "relaxed_in": "r²SCAN+U (U = 1 eV on Pu)", "before_relaxation": {"source": "a calculated one from the Alexandria database", "space_group": "P-31c", "cell": {"a": 5.356, "c": 11.059}, "sites": [["Sr", "2b", 0, 0, 0], ["Pu", "2c", "1/3", "2/3", 0.25], ["Ru", "2d", "2/3", "1/3", 0.25], ["O", "12i", 0.0102, 0.3675, 0.6482]]}}, "values": {"formation_energy_eV_per_atom": -2.41, "energy_above_hull_meV_per_atom": 72, "band_gap_eV": 1.18, "gap_is_direct": true, "least_direct_gap_eV": 1.18, "density_g_per_cm3": 6.47, "volume_Å3_per_atom": 15.07, "magnetic_order": "antiferromagnetic", "kind_of_order_is_decided_in_this_method": true, "net_moment_μB_per_formula_unit": 0.0, "dimensions_of_bonding": 3, "is_polar": false, "nearest_neighbours_Å": {"Ru–O": 1.96, "Pu–O": 2.14, "Sr–O": 2.53}, "neighbours": {"Sr": "6 O at 2.53 Å [SrO₆ octahedron, angles 87 to 93°]", "Pu": "6 O at 2.14 Å [PuO₆ octahedron, angles 75 to 96°]", "Ru": "6 O at 1.96 Å [RuO₆ octahedron, angles 84 to 93°]", "O": "1 Ru at 1.96 Å, 1 Pu at 2.14 Å and 1 Sr at 2.53 Å"}, "shortest_distances_of_other_pairs_Å": {"Pu–Ru": 3.15}, "lowest_mixture_of_other_formulas": [{"formula": "SrRu2O6", "space_group": "P-31m", "share_of_atoms": 0.5, "formation_energy_eV_per_atom": -1.764, "structure_is_from": "the Materials Project"}, {"formula": "SrPuO4", "space_group": "Pbcm", "share_of_atoms": 0.333, "formation_energy_eV_per_atom": -2.991, "structure_is_by_analogy": true}, {"formula": "PuO2", "space_group": "Fm-3m", "share_of_atoms": 0.167, "formation_energy_eV_per_atom": -3.613, "structure_is_from": "the Materials Project"}], "energy_above_that_mixture_meV_per_atom": 72}, "notes_on_the_results": {"notes": ["Through its 6 O, Sr shares corners with 6 Pu and 6 Ru. Through its 6 O, Pu shares edges with 3 Ru, and corners with 6 Sr. Through its 6 O, Ru shares edges with 3 Pu, and corners with 6 Sr.", "In its magnetic order, a distortion strains the crystal by up to 0.2% and shifts atoms by up to 0.02 Å, which is averaged out in the structure that is given.", "Occupations of the f shells' natural orbitals, out of 1 for each spin, with U = 1 eV on Pu: Pu, majority 0.99 × 2, 0.98, 0.37, 0.31, 0.30, 0.02 and minority 0.23, 0.20, 0.17, 0.07, 0.06 × 2, 0.01. These 5f orbitals are found without spin–orbit coupling, which would mix them, so the real states are combinations of them.", "The electrons with a U may settle in several states, and this is the lowest that a search found in this cell.", "Its bands and formation energy have no values with spin–orbit coupling, since the run with it ended with other moments than the run without, which may or may not be the coupling's doing. In r²SCAN+U their gaps are 0.43 eV with it and 1.18 eV without it, on their own k-mesh.", "The crystal has moments on Ru, which has no U, and in our tests on such compounds the gap in r²SCAN+U was typically a third of HSE06's."]}, "run_times": {"relaxation_and_ground_state": ["The learned potential PET-OMat, first guess at the structure, which DFT may not use (18 atoms): 7 s on 4 vCPUs (AMD EPYC).", "r²SCAN+U single point, 15 runs (18 atoms): from 21 s (75 k-points, light settings) to 2.4 min (48 k-points, spin-polarised) on 4 vCPUs (Intel Xeon), summing to 16 min.", "r²SCAN+U single point, 16 runs (spin-polarised): from 16 s (36 atoms, 12 k-points, light settings) to 2.2 min (36 atoms, 96 k-points) on 16 vCPUs (Intel Xeon), summing to 12 min.", "r²SCAN+U search for the lowest filling of the orbitals, 2 runs (spin-polarised, light settings): 79 s (36 atoms, 4 k-points) and 89 s (18 atoms, 12 k-points) on 4 vCPUs (Intel Xeon).", "r²SCAN+U relaxation, 4 runs (spin-polarised): from 53 s (18 atoms, 75 k-points, 6 steps) to 2.4 min (36 atoms, 20 k-points, 8 steps) on 16 vCPUs (Intel Xeon), summing to 5.5 min.", "r²SCAN+U single point with band energies, 4 runs (36 atoms, spin-polarised): from 43 s (12 k-points, bands at 14 k-points) to 4.2 min (96 k-points, bands at 55 k-points) on 16 vCPUs (Intel Xeon), summing to 10 min.", "r²SCAN+U+SOC single point with band energies (36 atoms, 12 k-points, bands at 14 k-points): 15 min on 16 vCPUs (Intel Xeon).", "Together these used 13 vCPU-hours."]}}